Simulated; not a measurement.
{"formula": "Ba3Mo2O8", "space_group": "C2", "property": "relaxed structure and formation energy", "method": {"name": "r²SCAN+U (U = 2.7 eV on Mo)", "program": "dft", "known_error": "On oxides and halides with a U in our tests, it missed measured formation enthalpies by 0.03 eV per atom and volumes by 1% on average. Its competing phases and elements may have used one too. Put on one zero, their energies agreed within 0.13 meV per atom in nine of ten, but about one magnetic run in fifty ended in another state."}, "notes": ["A learned potential took the relaxation's first steps, and DFT finished it. No distortion of lower symmetry was looked for, except any that an order of spins or orbitals brings, so the crystal may be unstable against one.", "The hull is built from a list of measured and predicted phases of these elements, in the same method. Most of those were relaxed by a learned potential and then loosely by DFT, which in a few left the potential's cell as it was.", "The energies of the metals with a U, and of O₂, F₂ and Cl₂, each have a shift that is fitted to measured formation enthalpies.", "A label such as Ba1 counts that element's sites, in the structure's order.", "The formation energy is relative to bcc Ba, Mo's fitted energy and O₂'s fitted energy.", "Its gap is called direct or indirect in the zone of the magnetic cell, which is twice as large as the crystal's primitive cell and folds its bands.", "The gap in r²SCAN+U may be too narrow, but a U on Mo or W can also open a gap in a crystal that is really a metal.", "r²SCAN+U can choose the wrong magnetic order, or give one to a crystal that really has none.", "A U can give moments to a compound with one d electron that really has none, as it does the metal SrVO₃, and VO₂, whose ions really pair.", "With a U, an order of the d orbitals can distort a crystal far more than it really does."], "caution": "Some of these results are doubtful; see the notes after them.", "structure": {"cell": {"a": 10.433, "b": 5.952, "c": 7.898, "beta": 116.34}, "sites": [["Ba", "2a", 0, 0, 0], ["Ba", "4c", 0.2041, 0.9668, 0.6057], ["Mo", "4c", 0.0984, 0.4679, 0.7875], ["O", "4c", 0.0129, 0.7207, 0.298], ["O", "4c", 0.0341, 0.2411, 0.3117], ["O", "4c", 0.1926, 0.369, 0.0314], ["O", "4c", 0.2319, 0.4694, 0.6945]], "relaxed_in": "r²SCAN+U (U = 2.7 eV on Mo)", "before_relaxation": {"source": "a calculated one from the Open Quantum Materials Database", "space_group": "R-3m", "cell": {"a": 5.958, "c": 21.528}, "sites": [["Ba", "3a", 0, 0, 0], ["Ba", "6c", 0, 0, 0.2009], ["Mo", "6c", 0, 0, 0.4049], ["O", "6c", 0, 0, 0.3199], ["O", "18h", 0.1654, 0.8346, 0.1018]]}}, "values": {"formation_energy_eV_per_atom": -2.648, "energy_above_hull_meV_per_atom": 73, "band_gap_eV": 1.55, "gap_is_direct": false, "least_direct_gap_eV": 1.6, "density_g_per_cm3": 5.53, "volume_Å3_per_atom": 16.9, "magnetic_order": "antiferromagnetic", "kind_of_order_is_decided_in_this_method": true, "net_moment_μB_per_formula_unit": 0.0, "dimensions_of_bonding": 3, "is_polar": true, "nearest_neighbours_Å": {"Mo–O": 1.83, "Ba–O": 2.64}, "neighbours": {"Ba1": "10 O (8 at 2.73 to 2.91 and 2 at 3.41 Å)", "Ba2": "10 O at 2.64 to 3.27 Å", "Mo": "4 O (1 at 1.83 and 3 at 1.84 Å) [MoO₄ tetrahedron, angles 99 to 127°]", "O1 and O4": "1 Mo at 1.84 Å and 4 Ba at 2.73 to 3.10 Å", "O2": "1 Mo at 1.84 Å and 4 Ba (3 at 2.73 to 2.85 and 1 at 3.27 Å)", "O3": "1 Mo at 1.83 Å and 3 Ba (1 at 2.64, 1 at 2.91 and 1 at 3.41 Å)"}, "shortest_distances_of_other_pairs_Å": {"Ba–Mo": 3.63, "Ba–Ba": 3.74}, "lowest_mixture_of_other_formulas": [{"formula": "Ba2MoO5", "space_group": "Pna2_1", "share_of_atoms": 0.615, "formation_energy_eV_per_atom": -2.771, "structure_is_by_analogy": true}, {"formula": "BaMoO3", "space_group": "P4/mmm", "share_of_atoms": 0.385, "formation_energy_eV_per_atom": -2.641, "structure_is_by_analogy": true}], "energy_above_that_mixture_meV_per_atom": 73}, "notes_on_the_results": {"notes": ["The lowest orders that were compared lie within 1 meV per magnetic atom of each other, so in this method the crystal would order only below about 10 K, if at all, unless other pairs of spins couple more strongly.", "The crystal's relaxation began in space group R-3m with 13 atoms in the primitive cell, and didn't keep that symmetry.", "Through its 10 O, Ba1 shares faces with 6 Ba, edges with 2 Ba and 4 Mo, and corners with 4 Ba and 2 Mo. Through its 10 O, Ba2 shares faces with 6 Ba, edges with 1 Ba and 3 Mo, and corners with 6 Ba and 4 Mo. Through its 4 O, Mo shares edges with 5 Ba, and corners with 5 Ba.", "Another structure of this formula, one built by analogy with a form of Ba₃Cr₂O₈, in space group C2/m, lies 8 meV per atom above the crystal.", "Occupations of the d shells' natural orbitals, out of 1 for each spin, with U = 2.7 eV on Mo: Mo, majority 0.96, 0.40, 0.39, 0.36 × 2 and minority 0.38, 0.36, 0.35, 0.34, 0.27.", "The electrons with a U may settle in several states, and this is the lowest that a search found in this cell. The orbitals with a U have less symmetry than the starting structure, and the atoms were free to follow."]}, "run_times": {"relaxation_and_ground_state": ["The learned potential PET-MAD, first guess at the structure, which DFT may not use (13 atoms): 12 s on 4 vCPUs (Intel Xeon).", "r²SCAN+U single point, 2 runs (13 atoms, 50 k-points, spin-polarised): 19 s each on 4 vCPUs (AMD EPYC).", "r²SCAN+U search for the lowest filling of the orbitals, 3 runs (spin-polarised, light settings): from 22 s (26 atoms, 9 k-points) to 2.4 min (13 atoms, 16 k-points) on 4 vCPUs (AMD EPYC), summing to 4.1 min.", "r²SCAN+U single point, 10 runs: from 10 s (13 atoms, 48 k-points, light settings) to 37 s (13 atoms, 50 k-points, spin-polarised) on 4 vCPUs (AMD EPYC), summing to 3.0 min.", "r²SCAN+U single point, 10 runs (spin-polarised): from 7 s (26 atoms, 24 k-points, light settings) to 20 s (13 atoms, 200 k-points) on 16 vCPUs (AMD EPYC), summing to 1.9 min.", "r²SCAN+U relaxation, 2 runs (13 atoms, spin-polarised): 37 s (100 k-points, 9 steps) and 41 s (108 k-points, 11 steps) on 16 vCPUs (AMD EPYC).", "r²SCAN+U single point with band energies, 3 runs (26 atoms, 98 k-points, spin-polarised): from 31 s (bands at 15 k-points) to 55 s (bands at 52 k-points) on 16 vCPUs (AMD EPYC), summing to 2.3 min.", "Together these used 2.0 vCPU-hours."]}}